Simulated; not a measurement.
{"formula": "MnGaF5", "space_group": "Immm", "property": "effective masses", "method": {"name": "r²SCAN+U without spin–orbit coupling or phonons, as the bare bands' conductivity masses, averaged over each edge's carriers at 300 K", "program": "The DFT code and BoltzTraP2 26.3.1"}, "notes": ["A carrier's mass is the harmonic mean over directions.", "The distance to the next band is the least at one k-point, among the states within 0.1 eV of the edge.", "The masses are averaged over magnetic domains.", "The moments are held in their order, which a real crystal may have lost at 300 K. Another order, even of nearly the same energy, can halve or double a heavy mass.", "These masses can depend strongly on the U, and with the same U two codes differed by a quarter in one of our tests. Real carriers in such a crystal may hop as small polarons, which are left out.", "The remaining notes are on the crystal's structure and ground state.", "In our tests on five chlorides and bromides, the gap in r²SCAN with a U was up to 1.5 eV too narrow. We have tested no fluoride, whose gap may be several eV too narrow.", "r²SCAN+U can choose the wrong magnetic order, or give one to a crystal that really has none."], "caution": "Some of these results are doubtful; see the notes after them.", "values": {"electron_mass_mₑ": 0.51, "electron_masses_by_direction_mₑ": {"along a": 0.5, "along b": 0.52, "along c": 0.52}, "electron_density_of_states_mass_mₑ": 0.51, "effective_density_of_conduction_states_at_300_K_per_cm3": 9.1e+18, "distance_to_the_next_conduction_band_of_its_spin_eV": 1.64, "hole_mass_mₑ": 5.2, "hole_masses_by_direction_mₑ": {"along c": 2.7, "along b": 6.6, "along a": 17}, "hole_density_of_states_mass_mₑ": 6.5, "effective_density_of_valence_states_at_300_K_per_cm3": 4.2e+20, "distance_to_the_next_valence_band_of_its_spin_eV": 0.87}, "structure": {"cell": {"a": 3.737, "b": 6.342, "c": 7.746}, "sites": [["Mn", "2a", 0, 0, 0], ["Ga", "2c", 0.5, 0.5, 0], ["F", "2d", 0.5, 0, 0.5], ["F", "4h", 0, 0.2992, 0.5], ["F", "4i", 0, 0, 0.2593]], "relaxed_in": "r²SCAN+U (U = 1.7 eV on Mn)", "starting_structure": "a guess, made by putting other elements into a known structure and scaling its cell"}, "ground_state": {"method": "r²SCAN+U", "program": "dft", "energy_above_hull_meV_per_atom": 22, "magnetic_order": "antiferromagnetic"}, "notes_on_the_results": {"notes": ["The magnetic cell is twice as large as the crystal's primitive cell. That folds the bands, so the next band can be the same one, brought from another wavevector.", "The remaining notes are on the crystal's structure and ground state.", "Another structure of this formula, one from Alexandria in space group C2/c, lies 12 meV per atom below the crystal."], "on_the_method": {"known_error": "We have no test on magnets or on bands as narrow as its holes', whose masses depend strongly on the functional and the U, and whose real carriers often hop as small polarons."}}, "run_times": {"this_property": ["r²SCAN+U single point with band energies, 5 runs (14 atoms, 250 k-points, spin-polarised): from 15 s (bands at 89 k-points) to 28 s (bands at 207 k-points) on 16 vCPUs (AMD EPYC), summing to 1.9 min.", "BoltzTraP2, band interpolation and Boltzmann transport (14 atoms, 4 bands, 413 irreducible k-points): 6 s on 4 vCPUs (AMD EPYC).", "Together these used 31 vCPU-minutes."]}}